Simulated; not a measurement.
{"formula": "Nb3Te2", "space_group": "I4/mmm", "property": "relaxed structure and formation energy", "method": {"name": "r²SCAN+rVV10", "program": "dft", "known_error": "On layered crystals in our tests, it missed measured formation enthalpies by 0.08 eV per atom and volumes by 1.9% on average. Its competing phases and elements may have used any of our builds. Put on one zero, their energies agreed within 0.13 meV per atom in nine of ten, but about one magnetic run in fifty ended in another state."}, "notes": ["A learned potential took the relaxation's first steps, and DFT finished it. No distortion of lower symmetry was looked for, except any that an order of spins or orbitals brings, so the crystal may be unstable against one.", "The values with spin–orbit coupling rest on a further run, with no atom moved. All the others leave it out.", "The hull is built from a list of measured and predicted phases of these elements, in the same method. Most of those were relaxed by a learned potential and then loosely by DFT, which in a few left the potential's cell as it was.", "In our tests the cohesive energies of 22 transition metals missed by 0.4 eV per atom on average, and a compound carries its elements' errors in proportion.", "The states at the Fermi level are averaged over about 0.1 eV.", "A label such as Nb1 counts that element's sites, in the structure's order.", "The formation energy is relative to bcc Nb and trigonal Te.", "Our list of phases has no other structure of this formula, so none was compared."], "structure": {"cell": {"a": 3.503, "c": 18.376}, "sites": [["Nb", "2a", 0, 0, 0], ["Nb", "4e", 0, 0, 0.4179], ["Te", "4e", 0, 0, 0.1623]], "relaxed_in": "r²SCAN+rVV10", "before_relaxation": {"source": "a calculated one from the Open Quantum Materials Database", "space_group": "I4/mmm", "cell": {"a": 3.519, "c": 18.887}, "sites": [["Nb", "2a", 0, 0, 0], ["Nb", "4e", 0, 0, 0.4202], ["Te", "4e", 0, 0, 0.1597]]}}, "values": {"formation_energy_eV_per_atom": -0.42, "energy_above_hull_meV_per_atom": 0, "cohesive_energy_eV_per_atom": 5.48, "band_gap_eV": 0.0, "states_at_fermi_level_per_eV_per_atom": 0.51, "unenhanced_sommerfeld_coefficient_mJ_per_K2_per_mol_of_atoms": 1.2, "density_g_per_cm3": 7.86, "volume_Å3_per_atom": 22.55, "magnetic_order": "none", "formation_energy_with_spin_orbit_eV_per_atom": -0.415, "band_gap_with_spin_orbit_eV": 0.0, "states_at_fermi_level_with_spin_orbit_per_eV_per_atom": 0.51, "dimensions_of_bonding": 2, "is_polar": false, "nearest_neighbours_Å": {"Nb–Te": 2.88, "Nb–Nb": 2.9}, "neighbours": {"Nb1": "12 Nb (8 at 2.90 and 4 at 3.50 Å) and 2 Te at 2.98 Å", "Nb2": "4 Te at 2.88 Å and 9 Nb (4 at 2.90, 1 at 3.02 and 4 at 3.50 Å)", "Te": "5 Nb (4 at 2.88 and 1 at 2.98 Å)"}, "lowest_mixture_of_other_formulas": [{"formula": "Nb7Te6", "space_group": "P-1", "share_of_atoms": 0.709, "formation_energy_eV_per_atom": -0.485, "structure_is_from": "the Materials Project"}, {"formula": "Nb3Te", "space_group": "Pm-3n", "share_of_atoms": 0.291, "formation_energy_eV_per_atom": -0.263, "structure_is_from": "the Materials Project"}], "energy_above_that_mixture_meV_per_atom": 0}, "notes_on_the_results": {"notes": ["Through its 2 Te, Nb1 shares corners with 8 Nb (Nb–Te–Nb 59°). Through its 4 Te, Nb2 shares edges with 4 Nb, and corners with 8 Nb (Nb–Te–Nb 59 to 118°).", "The strongest bonds, judged by their lengths, form layers, and the shortest contact between those is Te–Te at 4.07 Å.", "The relaxed crystal is itself among the listed phases, one from OQMD.", "No lower state came from starting with parallel spins."]}, "run_times": {"relaxation_and_ground_state": ["The learned potential PET-MAD, first guess at the structure, which DFT may not use (5 atoms): 12 s on 4 vCPUs (Intel Xeon).", "r²SCAN+rVV10 single point, 4 runs (5 atoms): from 4 s (288 k-points, light settings) to 7 s (288 k-points, spin-polarised, light settings) on 4 vCPUs, summing to 23 s.", "r²SCAN+rVV10 relaxation, 2 runs (5 atoms): 6 s (512 k-points, 8 steps) and 9 s (800 k-points, 6 steps) on 16 vCPUs (AMD EPYC).", "r²SCAN+rVV10 single point with band energies (5 atoms, 512 k-points, bands at 198 k-points): 8 s on 4 vCPUs (AMD EPYC 9R45).", "r²SCAN+rVV10 single point with density of states (5 atoms, 243 k-points, 1,944-point k-mesh for the density of states): 3 s on one H100 GPU.", "r²SCAN+rVV10+SOC single point with density of states (5 atoms, 243 k-points, 1,944-point k-mesh for the density of states): 10 s on 16 vCPUs (AMD EPYC).", "Together these used 9.5 vCPU-minutes and 3 s of an H100."]}}